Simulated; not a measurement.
{"film": "amorphous Ga–Zn oxide (Ga:Zn = 1:1)", "defect": "an oxygen vacancy", "method": "Plane-wave PAW DFT in VASP 6.6.1, with the potentials In_d, Ga_d_GW, Zn, O and H, at 450 eV, in a periodic amorphous cell of about 72 metal atoms, made self-consistent at the one k-point (¼, ¼, ¼). Each run begins with a rough one in PBEsol, which in a charged cell gives a BRMIX warning, as it starts from neutral atoms. Every run is a single point at a structure that r²SCAN relaxed in our DFT code, in a cell that a learned potential had quenched. A defect's structure is a minimum from a search about one site. It needn't be the lowest there, nor its charge the stable one. The cell has one defect for about 100 O, and a uniform background cancels any charge. Its O are matched to the perfect film's by the least movement, which also names any vacant site, and a distance from the defect is from the nearest of that site and its H. The O K edge is the absorption of X-rays by one O's 1s electron, in the dipole approximation, as the mean of three polarisations. The cell is made self-consistent, without spin, with a whole 1s electron or half of one taken from that O and from the cell, in the meta-GGA r²SCAN or LAK. With that density held, the empty levels are found at four special k-points. A line's energy is its level, plus the cost in total energy of the whole hole in the same functional, plus one constant for each method, which puts crystalline ZnO's highest peak at 537.6 eV, the median of seven published spectra, which span 1.1 eV. Lines are Gaussians, 1 eV wide at half height, and there are no vibrations or excitations of a second electron. Everything is for 528 to 548 eV. The edge is where the cross-section first reaches 0.25 Mb, the mean energy is weighted by it, and a peak is a maximum that stands out by 3% of the highest. An initial-state shift is the depth of r²SCAN's 1s level with no hole, less the mean in the perfect cell. For that, the levels of the half of the atoms that lie furthest from the defect are aligned with the perfect cell's. The O is the hydroxyl's, or at a vacancy the one within 4 Å whose level the vacancy changes most, up or down. It's compared with the O at the same site of the perfect film. A film's spectrum would be the mean over all its O. In, Ga and Zn count as bonded to O within 2.65, 2.35 and 2.5 Å, and to H within 2.45, 2.2 and 2.25, and H to O within 1.3.", "film's_making": "The film is modelled by 8 cubic, periodic and stoichiometric cells of 162 atoms, with no surface and no hydrogen of their own. A learned potential cooled each from a melt, at 10 K/ps from 1,900 to 700 K, at no pressure. r²SCAN relaxed the cells to zero pressure, though a cube keeps a shear stress of about 1 GPa, and aged them: it put a vacancy (neutral, and +2) or a proton at each O, or a hydride beside each metal atom, relaxed, undid that and relaxed again, and kept any form that was over 0.04 eV lower with no O–O or metal–metal bond. A wider search can still find lower ones. A sputtered or ALD film isn't made so, and its structure may differ.", "known_errors": "At three sites in r²SCAN with a whole hole, a 3×3×3 mesh in place of the four k-points changed the cross-section by 1% on average, and moved the edge and peaks by at most 0.1 eV, though a faint peak can come or go. No larger cell was tried, and no second code has repeated a spectrum.", "lab_check": "Six measured peaks of crystalline β-Ga₂O₃, In₂O₃ and Mg(OH)₂ were compared with our nearest ones. On the scale that we had fixed beforehand, from the highest peaks of ZnO and MgO, r²SCAN's with a whole hole were 1.0 eV off on average, or 30% of the peaks' spacing, which misses our bar of 15%. That matched different peaks of MgO, so after seeing the spectra we set the scale here on ZnO alone. On it the miss is 0.5 eV (15%) with a whole hole in either functional, which is no fresh test. Half a hole does as well on the oxides, but gives no separate first peak in the hydroxide. The heights weren't checked, and we found no measured spectrum of a film like these or of a defect.", "series": "O K edges: oxygen vacancies in amorphous Ga–Zn oxide (Ga:Zn = 1:1)", "cell": {"name": "cell 6, site 89", "atoms_with_no_defect": "Ga36 Zn36 O90", "side_Å": 12.66, "film's_density_g/cm³": 5.17}, "charge": "0", "metals_about_the_vacant_site_in_the_perfect_film": "Ga2Zn", "atoms_within_4_Å_of_the_defect_or_described_below,_by_their_numbers_in_this_cell,_xyz_in_Å": "the vacant site: 0.00 0.00 0.00; Ga 13: 0.02 1.04 1.15; Zn 45: -0.10 0.83 -1.43; Ga 6: 0.60 -2.75 -0.01; O 136: -1.17 -2.64 0.13; Zn 37: -2.59 -1.42 0.10; O 135: -0.04 -0.03 2.96; O 128: 2.93 -0.42 0.09; O 103: 1.86 0.68 -2.25; O 147: 1.72 1.90 1.65; O 79: -0.40 -0.14 -3.10; O 116: -1.16 2.32 1.80; O 157: -2.52 -0.56 1.88; O 100: 1.50 -2.38 -1.52; O 114: 1.42 -2.35 1.66; Ga 15: 2.60 -0.91 -1.66; O 92: -1.67 2.11 -2.01; O 139: -2.87 -0.66 -1.73; Ga 22: 3.12 1.38 0.55; Ga 12: 0.29 -1.84 3.07; Ga 30: -1.75 -1.31 -3.09; Ga 32: -3.25 1.15 -1.90; Zn 67: 3.21 -1.49 1.86", "O": "atom 92", "is": "the most changed O within 4 Å", "neighbours_(and_how_many_O_each_metal_has)": "Ga at 1.85 Å (4 O), Ga at 1.86 Å (4 O), Zn at 2.10 Å (3 O)", "from_the_defect_Å": 3.36, "in_the_perfect_film": "Ga at 1.87 Å (4 O), Ga at 1.88 Å (4 O), Zn at 1.99 Å (4 O)", "moved_from_there_Å": 0.06, "initial-state_shift_in_r²SCAN_eV": -0.34, "of_which_the_change_from_the_perfect_film_eV": -0.35, "absorption_in_the_perfect_film": {"cross-section_in_Mb_at_every_0.5_eV_from_528_eV": {"r²SCAN, whole hole": "0.00 0.00 0.00 0.00 0.00 0.00 0.00 0.02 0.08 0.26 0.53 0.78 0.95 1.11 1.06 0.90 0.90 0.98 1.01 1.00 0.91 0.72 0.60 0.57 0.51 0.46 0.42 0.41 0.39 0.37 0.35 0.33 0.34 0.36 0.34 0.34 0.38 0.37 0.37 0.42 0.43", "r²SCAN, half a hole": "0.00 0.00 0.00 0.00 0.00 0.00 0.01 0.05 0.12 0.24 0.40 0.58 0.78 0.94 0.95 0.93 0.97 1.05 1.14 1.26 1.18 1.01 0.96 0.87 0.74 0.63 0.57 0.54 0.50 0.45 0.42 0.42 0.45 0.43 0.41 0.42 0.43 0.41 0.46 0.51 0.47", "LAK, whole hole": "0.00 0.00 0.00 0.00 0.00 0.00 0.00 0.03 0.12 0.32 0.60 0.80 0.93 1.06 1.00 0.87 0.88 0.97 1.00 0.96 0.85 0.68 0.57 0.54 0.49 0.43 0.40 0.40 0.38 0.36 0.34 0.33 0.33 0.36 0.35 0.34 0.37 0.36 0.37 0.42 0.43"}, "peaks_in_eV_(and_Mb)": {"r²SCAN, whole hole": "534.6 (1.12), 537.2 (1.01)", "r²SCAN, half a hole": "534.7 (0.96), 537.6 (1.26), 544.1 (0.45)", "LAK, whole hole": "534.6 (1.07), 536.9 (1.00)"}, "edge_eV": {"r²SCAN, whole hole": 532.48, "r²SCAN, half a hole": 532.53, "LAK, whole hole": 532.36}, "mean_energy_eV": {"r²SCAN, whole hole": 538.67, "r²SCAN, half a hole": 539.11, "LAK, whole hole": 538.62}}, "absorption_with_the_defect": {"cross-section_in_Mb_at_every_0.5_eV_from_528_eV": {"r²SCAN, whole hole": "0.00 0.00 0.00 0.00 0.00 0.00 0.03 0.09 0.19 0.36 0.55 0.77 1.05 1.11 0.94 0.85 0.84 0.84 0.86 0.88 0.86 0.79 0.73 0.64 0.51 0.43 0.40 0.42 0.39 0.31 0.32 0.35 0.37 0.38 0.37 0.37 0.37 0.38 0.41 0.44 0.40", "r²SCAN, half a hole": "0.00 0.00 0.00 0.00 0.00 0.02 0.06 0.11 0.21 0.34 0.45 0.63 0.86 0.96 0.95 0.94 0.94 0.95 0.97 1.05 1.08 1.09 1.07 0.90 0.71 0.60 0.58 0.54 0.42 0.39 0.41 0.45 0.46 0.44 0.43 0.43 0.43 0.46 0.51 0.48 0.42", "LAK, whole hole": "0.00 0.00 0.00 0.00 0.00 0.01 0.03 0.10 0.21 0.39 0.57 0.78 1.04 1.06 0.91 0.83 0.84 0.84 0.83 0.83 0.82 0.75 0.69 0.60 0.48 0.41 0.39 0.41 0.37 0.31 0.32 0.35 0.38 0.38 0.36 0.36 0.36 0.37 0.41 0.44 0.39"}, "peaks_in_eV_(and_Mb)": {"r²SCAN, whole hole": "534.3 (1.12), 537.6 (0.88), 547.4 (0.44)", "r²SCAN, half a hole": "538.7 (1.10), 543.9 (0.47), 547.1 (0.51)", "LAK, whole hole": "534.2 (1.08), 547.4 (0.44)"}, "edge_eV": {"r²SCAN, whole hole": 532.18, "r²SCAN, half a hole": 532.15, "LAK, whole hole": 532.11}, "mean_energy_eV": {"r²SCAN, whole hole": 538.64, "r²SCAN, half a hole": 539.01, "LAK, whole hole": 538.62}}, "change_from_the_perfect_film_eV": {"edge": {"r²SCAN, whole hole": -0.3, "r²SCAN, half a hole": -0.38, "LAK, whole hole": -0.25}, "mean energy": {"r²SCAN, whole hole": -0.02, "r²SCAN, half a hole": -0.1, "LAK, whole hole": 0.0}}, "run_times": ["r²SCAN ground state, with core levels and field gradients, in VASP, 2 runs (161 to 162 atoms): 445 to 529 s each on 16 vCPUs (AMD EPYC, Intel Xeon).", "r²SCAN single point with a core hole, and its absorption at that density, in VASP, 2 runs (161 to 162 atoms): 1,471 to 1,898 s each on 16 vCPUs (AMD EPYC, Intel Xeon).", "r²SCAN single point with half a core hole, and its absorption at that density, in VASP, 2 runs (161 to 162 atoms): 1,415 to 1,499 s each on 16 vCPUs (Intel Xeon).", "LAK single point with a core hole, and its absorption at that density, in VASP, 2 runs (161 to 162 atoms): 1,713 to 2,052 s each on 16 vCPUs (AMD EPYC).", "LAK ground state, with core levels and field gradients, in VASP, 2 runs (161 to 162 atoms): 487 to 602 s each on 16 vCPUs (AMD EPYC, Intel Xeon)."]}